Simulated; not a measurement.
{"formula": "Ta2NbRh3", "space_group": "P4/mmm", "property": "orbital make-up of the electronic states", "method": {"name": "r²SCAN, with Löwdin's projections of the states", "program": "our DFT code", "known_error": "In our tests on 61 crystals, our DFT code and VASP agreed within 0.05 eV on a centre and 1 point on a share nine times in ten, but another choice of orbitals often changes a share by 10 to 60% of itself, and typically moves a centre by 0.1 eV, or by 0.3 for an early metal's d and 0.7 for a metal's p."}, "notes": ["Our DFT code projects the states on free atoms' orbitals, made orthogonal by Löwdin's method, and our own script averages over energy, so counts and shares are approximate.", "A shell's centre is the mean energy of the middle 80% of its filled states, over all its element's atoms, and its marks are the means around their 10% and 90% points. Its count includes its share of the bonds, so a formally empty shell has one too.", "Energies are from the Fermi level, and states are counted down to −12 eV, or −17 for Ta 5d and Nb 4d. A shell may have gaps between its marks, so its centre is a mean and needn't be a level. Weight in a distant band can pull a mark far out, and the centre too.", "Densities of states are of both spins, and are converged to about 5%, except beside narrow peaks and in dips. Those at the Fermi level are averaged over about 0.1 eV, so beside a steep edge they take in its tail.", "The rest of the states lies in shells that aren't named, such as most elements' outer s, or in no orbital, as between the atoms. Most metals' empty p shells aren't projected on, so their neighbours' counts and shares take in part of that weight.", "These states are calculated without spin–orbit coupling, which would split Ta 5d."], "values": {"filled_shells": {"Ta 5d": {"electrons_per_atom": 3.8, "centre_eV": -2.69, "lower_mark_eV": -5.1, "upper_mark_eV": -0.4}, "Nb 4d": {"electrons_per_atom": 4.2, "centre_eV": -2.42, "lower_mark_eV": -4.8, "upper_mark_eV": -0.4}, "Rh 4d": {"electrons_per_atom": 8.2, "centre_eV": -3.11, "lower_mark_eV": -4.9, "upper_mark_eV": -1.2}}, "states_at_the_fermi_level_per_eV_per_atom": 0.73, "mean_states_per_eV_per_atom_in_ranges_from_the_fermi_level": {"−1.5 to 0 eV": 0.95, "−0.3 to 0 eV": 0.78, "0 to 0.3 eV": 0.73, "0 to 1.5 eV": 0.65}, "shares_at_the_fermi_level_percent": {"Ta 5d": 41, "Rh 4d": 26, "Nb 4d": 21, "the rest": 12}, "states_at_the_fermi_level_per_eV_per_atom_of_its_element": {"Ta 5d": 0.89, "Nb 4d": 0.91, "Rh 4d": 0.38}}, "structure": {"cell": {"a": 2.855, "c": 11.495}, "sites": [["Ta", "2g", 0, 0, 0.3333], ["Nb", "1a", 0, 0, 0], ["Rh", "1d", 0.5, 0.5, 0.5], ["Rh", "2h", 0.5, 0.5, 0.1691]], "relaxed_in": "r²SCAN", "starting_structure": "a calculated one from the Alexandria database"}, "ground_state": {"method": "r²SCAN", "program": "our DFT code", "energy_above_hull_meV_per_atom": 28, "magnetic_order": "none"}, "notes_on_the_results": {"notes": ["Within 1.5 eV of the Fermi level the density of states, per eV and atom and averaged over about 0.1 eV, is highest (1.14) at −0.95 eV. Within 1.5 eV of the Fermi level it is lowest (0.56) at +1.30 eV."]}, "run_times": {"this_property": ["Our DFT code, r²SCAN single point with density of states (6 atoms, 432 k-points, 3,174-point k-mesh for the density of states): 29 s on 4 vCPUs (AMD EPYC)."]}}